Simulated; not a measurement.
{"title": "On amorphous HfOF₂, one Hf atom takes 4 HCOO in exchange for the surface's halide", "sort": "ligand exchange", "process": "A model of a step in thermal atomic layer etching. Materials and reagents are varied systematically, so this pair needn't be a known or workable etch.", "surface": "amorphous HfOF₂. The reacting atom is one of the top Hf atoms, chosen for its bonds to F. As prepared it has 6 F as neighbours, of which 1 F is terminal. But the starting surface here is a rebuilt form that a search found, 0.24 eV below the prepared one in r²SCAN+rVV10, in which the Hf atom has moved 2.1 Å and has 6 F and 1 O as neighbours.", "notation": "Each energy is that of its equation's right side less the left, so it's negative where energy is released. What isn't in square brackets is a gas.", "series": [{"series": "On fluorides and fluorinated surfaces, a metal atom takes 4 HCOO in exchange for the surface's halide", "what_changes": "the surface", "here": "amorphous HfOF₂"}, {"series": "On amorphous HfOF₂, one Hf atom takes 4 of an anionic ligand in exchange for the surface's halide", "what_changes": "the ligand", "here": "HCOO"}, {"series": "On amorphous HfOF₂, one Hf atom takes one HCOO after another", "what_changes": "their number", "here": 4}, {"series": "On fluorides and fluorinated surfaces, a metal atom takes as many HCOO as its valence", "what_changes": "the surface", "here": "amorphous HfOF₂"}], "method": {"slab": "The slab is the lowest of 16 melts that were quenched within about 25 ps by the learned potential PET-MAD with D3(BJ). Both its sides were relaxed in r²SCAN+rVV10 before its lowest atoms were held. For this record DFT relaxed all but the 36 held atoms of the slab's 104 (Hf₂₆O₂₆F₅₂), in a periodic cell of 11.80 by 11.80 Å at 90° (1.39 nm²) that is 32.5 Å high.", "dft": "Plane-wave PAW DFT in our DFT code, with a cutoff of 570 eV (around which the plane waves fade out), the Γ point alone, Gaussian smearing of 0.02 eV and a dipole correction. Each gas is one molecule in a box, at the same cutoff. Structures were converged on r²SCAN+rVV10's own forces, to 0.03 eV/Å unless a doubt says otherwise, by our optimiser, in which a learned potential only chooses the next point. Each energy is then a single point with a search for lower electronic states, magnetic ones included. The values in HSE06-D3(BJ), rev-vdW-DF2, RPBE and ωB97M-V are such single points on r²SCAN+rVV10's structures, and not those methods' own minima or saddles. RPBE has no dispersion term, so can put a state that dispersion binds, as it does a large adsorbed molecule, far too high.", "search": "Each changed surface was searched with the potential PET-MAD-S 1.6, learned from r²SCAN without spin, with D3(BJ) added, in 432 to 624 relaxations from random starts, short hot dynamics, ligands placed anew and hops of anions. Only forms in which every ligand is whole and bonded to the reacting atom, and no other metal atom has moved by over 1.6 Å, were counted. Those counts include a deeper search, from new starts and with more moves of anions, for the surface with 3 HCOO on its Hf atom and 3 F fewer, the surface with 4 HCOO on its Hf atom and 4 F fewer and the surface without its Hf atom and 4 F. The vacancy was also searched without the limit on moves, which gained 0.1 eV at most. More starts were then made from these states' forms and their relatives' (with other ligands, or more or fewer, on this slab or a like one), and most were first relaxed and ranked with a second learned potential. Such a start led DFT to the given form of [the starting surface]. This record's counts and times leave out that ranking, and the starts that weren't kept. Molecules' shapes and spins were searched with the learned potential OrbMol-v2. DFT relaxed the lowest one or few of each, and its own lowest is given. A lower form may exist."}, "known_errors": ["This sort missed our check against the temperatures at which chlorosilanes and TiCl₄ begin to etch fluoride powders, which tests only an order. Over 17 cases, the energy of an atom's whole removal from one flat face in r²SCAN+rVV10 put 28 of 38 like pairs (74%) in the measured order, where the mark was 75% and chance gives 50%. Those cases rest on seven slabs, and no other ligand or sort of surface was tested.", "A search with twice the effort and another seed led DFT to a form of one of the changed surfaces over 0.1 eV lower in 11 of 46 repeated cases (by up to 1.33 eV). Those repeats were made without any deeper search. On halides, slabs with 1.5 to 2.1 times the atoms changed 12 cases' energies by 0.076 eV on average (2.1% of their mean size), and by at most 0.22. VASP, on the same structures and where it found the same total moments, changed 26 cases' energies by 0.035 eV on average (1.3% of their mean size), and by at most 0.18. A finer k-mesh changed 24 cases' energies by 0.007 eV on average (0.2% of their mean size), and by at most 0.08.", "With two or more ligands on the atom, one search alone can miss a far lower form. ", "Molecules and crystals passed our check of the changes between like cases, against measured or tabulated enthalpies, which include the vibrations that these energies lack. r²SCAN+rVV10's mean errors, with their shares of the enthalpies' mean size, were 0.17 eV (5%) for 19 sublimations of halides, 0.10 eV (9%) for 13 gaseous dimers and adducts, 0.31 eV (33%) for 9 gas reactions that each exchange two to four F for Cl (half of it from InF₃ alone) and 0.33 eV (35%) for 4 reactions that form gaseous acetylacetonates. In the first two groups its values mostly lie above the enthalpies. On r²SCAN+rVV10's structures the four shares were 4, 8, 50 and 52% in HSE06-D3(BJ); 11, 10, 39 and 46% in rev-vdW-DF2; 43, 42, 41 and 53% in RPBE; 4, 5, 35 and 24% in ωB97M-V.", "Energies are electronic ones, extrapolated to no smearing, with no zero-point, thermal or entropy terms and no spin–orbit coupling. They hold for this slab and coverage, and the slab's size wasn't varied for this case.", "These are differences between minima. No barrier was calculated, nor any decomposition of the ligands, and each gas is the one written molecule, though some would condense or form larger ones."], "doubts": ["An amorphous surface has many unlike sites, and this is one site of one small model."], "values": [{"quantity": "energy to take up the last ligand from its acid", "definition": "[the surface with 3 HCOO on its Hf atom and 3 F fewer] + HCOOH → [the surface with 4 HCOO on its Hf atom and 4 F fewer] + HF", "eV": {"r²SCAN+rVV10": -0.02, "HSE06-D3(BJ)": 0.06, "rev-vdW-DF2": 0.1, "RPBE": 0.8, "ωB97M-V": -0.05}, "agreement": "The 4 methods with dispersion disagree on the sign, and span 0.15 eV."}, {"quantity": "energy for the atom to leave with its ligands", "definition": "[the surface with 4 HCOO on its Hf atom and 4 F fewer] → [the surface without its Hf atom and 4 F] + Hf(HCOO)₄", "eV": {"r²SCAN+rVV10": 4.42, "HSE06-D3(BJ)": 4.06, "rev-vdW-DF2": 3.49, "RPBE": 0.5, "ωB97M-V": 4.57}, "agreement": "The 4 methods with dispersion agree on the sign, and span 1.08 eV, or 24% of r²SCAN+rVV10's value. RPBE, without dispersion, has the same sign as r²SCAN+rVV10."}, {"quantity": "energy for the atom to leave as its plain halide", "definition": "[the starting surface] → [the surface without its Hf atom and 4 F] + HfF₄", "eV": {"r²SCAN+rVV10": 3.19, "HSE06-D3(BJ)": 2.64, "rev-vdW-DF2": 2.25, "ωB97M-V": 3.29}}, {"quantity": "energy of the whole removal from this site", "definition": "[the starting surface] + 4 HCOOH → [the surface without its Hf atom and 4 F] + Hf(HCOO)₄ + 4 HF", "eV": {"r²SCAN+rVV10": 3.78, "HSE06-D3(BJ)": 3.38, "rev-vdW-DF2": 3.17, "ωB97M-V": 3.77}}], "notes": ["With 3 HCOO, the Hf atom has moved 2.3 Å from its place in the rebuilt surface.", "With 4 HCOO, the Hf atom has moved 2.5 Å from its place in the rebuilt surface."], "states": {"about": "All of these are r²SCAN+rVV10's, unless a key names another method. An atom's number is its place in the cell, and a bonded neighbour is any atom within about 1.3 times the sum of the covalent radii. A slab's gap and edges are those of the whole thin slab at its k-points, surface states and underside included, so they aren't the material's own. Where a molecule has no bound empty level, its LUMO is a state of its box. The dipole is the whole cell's, and is positive where its positive end is on top. Numbers differ from state to state. Positions are those of the reacting atom, its ligands and their bonded neighbours, or of the atoms around a vacancy, with the vacuum along +z.", "each": [{"state": "the starting surface", "formula": "Hf₂₆O₂₆F₅₂", "other_starts_relaxed_by_dft_lie_higher_by_eV": [0.24], "bonded_neighbours_Å": {"Hf59": "F48 1.88, F13 2.02, F25 2.12, F28 2.12, F46 2.13, F42 2.18, O89 2.20"}, "bonds_that_tie_it_to_the_surface_Å": {"Hf59": [2.02, 2.12, 2.12, 2.13, 2.18, 2.2]}, "bader_charges_e": {"Hf59": 2.86}, "gap_eV": {"r²SCAN+rVV10": 4.99, "HSE06-D3(BJ)": 6.2}, "band_edges_from_the_vacuum_eV": {"r²SCAN+rVV10": {"highest_filled": -8.75, "lowest_empty": -3.75}, "HSE06-D3(BJ)": {"highest_filled": -9.54, "lowest_empty": -3.34}}, "dipole_e_Å": -0.16, "positions_Å": "F13 4.50 -0.51 15.27; F25 7.27 -3.07 15.65; F28 6.74 0.88 15.06; F42 4.94 -2.58 16.37; F46 8.11 -1.32 14.35; F48 6.92 -0.79 17.37; Hf59 6.40 -1.14 15.60; O89 5.67 -2.30 13.86"}, {"state": "the surface with 3 HCOO on its Hf atom and 3 F fewer", "formula": "Hf₂₆C₃H₃O₃₂F₄₉", "other_starts_relaxed_by_dft_lie_higher_by_eV": [0.1, 0.1, 0.14], "bonded_neighbours_Å": {"Hf56": "F23 1.90, F26 2.06, F38 2.09, F44 2.19, O112 2.15, O104 2.15, O106 2.16"}, "bonds_that_tie_it_to_the_surface_Å": {"Hf56": [2.06, 2.09, 2.19]}, "ligands'_bonds_to_metal_atoms_Å": ["HCOO: O102–Hf50 2.14, O104–Hf56 2.15", "HCOO: O106–Hf56 2.16, O108–Hf59 2.28, O108–Hf60 2.51", "HCOO: O110–Hf72 2.07, O112–Hf56 2.15"], "rise_from_its_starting_place_Å": 0.56, "bader_charges_e": {"Hf56": 2.9, "O102": -1.27, "O104": -1.27, "O106": -1.27, "O108": -1.3, "O110": -1.28, "O112": -1.28, "sum over the ligands": -2.1}, "gap_eV": {"r²SCAN+rVV10": 4.39, "HSE06-D3(BJ)": 5.57}, "dipole_e_Å": 0.83}, {"state": "the surface with 4 HCOO on its Hf atom and 4 F fewer", "formula": "Hf₂₆C₄H₄O₃₄F₄₈", "other_starts_relaxed_by_dft_lie_higher_by_eV": [0.0, 0.01, 0.06], "bonded_neighbours_Å": {"Hf55": "F5 1.91, F24 2.01, F43 2.13, O113 2.14, O111 2.14, O105 2.16, O103 2.25"}, "bonds_that_tie_it_to_the_surface_Å": {"Hf55": [2.01, 2.13]}, "ligands'_bonds_to_metal_atoms_Å": ["HCOO: O101–Hf49 2.18, O103–Hf52 2.61, O103–Hf55 2.25", "HCOO: O105–Hf55 2.16, O107–Hf58 2.32, O107–Hf59 2.55", "HCOO: O109–Hf62 2.13, O111–Hf55 2.14", "HCOO: O113–Hf55 2.14, O115–Hf71 2.15"], "rise_from_its_starting_place_Å": 0.84, "bader_charges_e": {"Hf55": 2.86, "O101": -1.28, "O103": -1.28, "O105": -1.28, "O107": -1.28, "O109": -1.26, "O111": -1.27, "O113": -1.26, "O115": -1.28, "sum over the ligands": -2.81}, "gap_eV": {"r²SCAN+rVV10": 4.37, "HSE06-D3(BJ)": 5.56}, "band_edges_from_the_vacuum_eV": {"r²SCAN+rVV10": {"highest_filled": -7.21, "lowest_empty": -2.85}, "HSE06-D3(BJ)": {"highest_filled": -7.94, "lowest_empty": -2.38}}, "dipole_e_Å": 1.04, "positions_Å": "F5 9.09 -0.21 18.06; F24 10.40 -1.73 15.43; F43 8.29 -1.37 14.37; Hf49 3.84 -2.71 14.65; Hf52 7.50 -3.09 13.55; Hf55 8.76 -1.15 16.44; Hf58 11.96 0.80 13.99; Hf59 11.37 4.52 14.21; Hf62 6.37 2.17 13.23; Hf71 12.45 -2.19 15.38; O101 5.03 -2.99 16.45; C102 6.20 -2.89 16.86; O103 7.23 -2.77 16.13; H104 6.35 -2.89 17.95; O105 9.66 0.64 15.62; C106 9.98 1.81 15.96; O107 11.03 2.33 15.47; H108 9.36 2.39 16.65; O109 6.91 1.42 15.15; C110 6.29 0.70 15.96; O111 6.84 -0.22 16.62; H112 5.21 0.86 16.12; O113 9.54 -2.74 17.63; C114 10.69 -3.21 17.85; O115 11.77 -2.85 17.31; H116 10.76 -4.00 18.61"}, {"state": "HCOOH", "formula": "CH₂O₂", "bonded_neighbours_Å": {"H1": "O2 0.97"}, "bader_charges_e": {"H1": 0.59, "O4": -1.21}}, {"state": "HF", "formula": "HF", "bonded_neighbours_Å": {"H1": "F2 0.92"}, "bader_charges_e": {"H1": 0.72, "F2": -0.72}}, {"state": "the surface without its Hf atom and 4 F", "formula": "Hf₂₅O₂₆F₄₈", "other_starts_relaxed_by_dft_lie_higher_by_eV": [0.02, 0.18, 0.25, 0.31], "bonded_neighbours_Å": {"O84": "Hf52 2.00, Hf49 2.10, Hf50 2.25", "F23": "Hf49 1.91", "Hf52": "F45 1.90, F11 2.25, O84 2.00, O91 2.01, O81 2.18, O86 2.30", "F26": "Hf61 1.88", "Hf49": "F23 1.91, F5 2.12, O99 2.01, O85 2.07, O84 2.10, O98 2.19", "Hf61": "F26 1.88, F47 2.04, F34 2.06, F6 2.07, F33 2.09, F9 2.13, F17 2.20", "F44": "Hf70 1.89", "Hf54": "O81 2.01, O96 2.01, O99 2.02, O94 2.08, F24 2.04, F36 2.16"}, "gap_eV": {"r²SCAN+rVV10": 5.14, "HSE06-D3(BJ)": 6.32}, "dipole_e_Å": -0.27, "positions_Å": "F23 4.69 -2.60 16.43; F26 7.35 1.70 15.04; F44 -0.54 -2.48 16.90; Hf49 3.75 -2.59 14.77; Hf52 7.45 -3.10 13.52; Hf54 4.78 -5.40 12.50; Hf61 6.44 1.83 13.40; O84 5.61 -2.37 13.82"}, {"state": "Hf(HCOO)₄", "formula": "HfC₄H₄O₈", "other_starts_relaxed_by_dft_lie_higher_by_eV": [0.0], "bonded_neighbours_Å": {"Hf1": "8 O at 2.19 to 2.20, C11 2.55, C7 2.55, C15 2.55, C3 2.55"}, "bader_charges_e": {"Hf1": 2.75, "O2": -1.24, "O4": -1.22, "O6": -1.22, "O8": -1.24, "O10": -1.22, "O12": -1.24, "O14": -1.24, "O16": -1.22}, "homo_lumo_gap_eV": {"r²SCAN+rVV10": 5.24, "HSE06-D3(BJ)": 6.6}, "positions_Å": "Hf1 8.20 7.63 9.77; O2 6.32 7.29 10.85; C3 6.89 6.46 11.62; O4 8.12 6.22 11.47; H5 6.32 5.97 12.42; O6 6.88 7.64 8.01; C7 7.12 6.42 7.80; O8 7.91 5.80 8.59; H9 6.66 5.89 6.96; O10 10.28 6.92 9.85; C11 10.58 7.66 8.87; O12 9.68 8.38 8.34; H13 11.60 7.68 8.47; O14 8.89 9.03 11.31; C15 8.20 9.96 10.79; O16 7.51 9.72 9.76; H17 8.21 10.96 11.23"}, {"state": "HfF₄", "formula": "HfF₄", "bonded_neighbours_Å": {"Hf1": "F5 1.89, F2 1.89, F4 1.89, F3 1.89"}, "bader_charges_e": {"Hf1": 2.78, "F5": -0.69}}]}, "run_times": ["r²SCAN+rVV10 relaxation in our DFT code, with the learned potential PET-MAD choosing the steps, 22 runs (99 to 116 atoms): 48 to 482 s each on 16 vCPUs (AMD EPYC, Intel Xeon, Intel Xeon 6975P-C).", "r²SCAN+rVV10 single point in our DFT code, with a search for lower electronic states, 22 runs (99 to 116 atoms): 113 to 368 s each on 16 vCPUs (AMD EPYC, AMD EPYC 9755, Intel Xeon, Intel Xeon 6975P-C).", "search for low forms with the learned potential PET-MAD and D3(BJ), 11 runs (99 to 116 atoms): 1,673 to 4,129 s each on 16 vCPUs (AMD EPYC, Intel Xeon).", "search for low forms with the learned potential PET-MAD and D3(BJ) (104 atoms): 1,740 s on 32 vCPUs (AMD EPYC).", "rev-vdW-DF2 single point in our DFT code, with a search for lower electronic states, 5 runs (99 to 116 atoms): 53 to 136 s each on 16 vCPUs (AMD EPYC, AMD EPYC 9755, Intel Xeon).", "RPBE single point in our DFT code, with a search for lower electronic states, 5 runs (99 to 116 atoms): 50 to 180 s each on 16 vCPUs (AMD EPYC, AMD EPYC 9755, Intel Xeon).", "HSE06-D3(BJ) single point in our DFT code, with a search for lower electronic states, 3 runs (104 to 116 atoms): 24 to 26 s each on one H100.", "ωB97M-V single point in our DFT code, with a search for lower electronic states, 3 runs (104 to 116 atoms): 55 to 71 s each on one H100.", "search for a molecule's low forms with the learned potential OrbMol-v2, 4 runs (2 to 17 atoms): 11 to 76 s each on 8 vCPUs (AMD EPYC, Intel Xeon).", "r²SCAN+rVV10 relaxation of a molecule in our DFT code, with the learned potential OrbMol-v2 choosing the steps, 5 runs (2 to 17 atoms): 12 to 52 s each on 16 vCPUs (AMD EPYC).", "r²SCAN+rVV10 single point of a molecule in our DFT code, with a search for lower electronic states, 3 runs (2 to 5 atoms): 32 to 57 s each on 8 vCPUs (AMD EPYC).", "rev-vdW-DF2 single point of a molecule in our DFT code, with a search for lower electronic states, 3 runs (2 to 5 atoms): 18 to 22 s each on 8 vCPUs (AMD EPYC).", "RPBE single point of a molecule in our DFT code, with a search for lower electronic states, 3 runs (2 to 5 atoms): 9 to 13 s each on 8 vCPUs (AMD EPYC).", "HSE06-D3(BJ) single point of a molecule in our DFT code, with a search for lower electronic states, 2 runs (2 to 5 atoms): 19 to 28 s each on 8 vCPUs (AMD EPYC).", "ωB97M-V single point of a molecule in our DFT code, with a search for lower electronic states, 2 runs (2 to 5 atoms): 66 to 72 s each on 8 vCPUs (AMD EPYC).", "HSE06-D3(BJ) single point in our DFT code, with a search for lower electronic states, 2 runs (99 atoms): 599 to 848 s each on 16 vCPUs (AMD EPYC, Intel Xeon).", "ωB97M-V single point in our DFT code, with a search for lower electronic states, 2 runs (99 atoms): 1,665 to 1,842 s each on 16 vCPUs (AMD EPYC).", "r²SCAN+rVV10 single point of a molecule in our DFT code, with a search for lower electronic states, 2 runs (17 atoms): 47 to 55 s each on 16 vCPUs (AMD EPYC).", "rev-vdW-DF2 single point of a molecule in our DFT code, with a search for lower electronic states (17 atoms): 29 s on 16 vCPUs (AMD EPYC).", "RPBE single point of a molecule in our DFT code, with a search for lower electronic states (17 atoms): 20 s on 16 vCPUs (AMD EPYC).", "HSE06-D3(BJ) single point of a molecule in our DFT code, with a search for lower electronic states, 2 runs (5 to 17 atoms): 11 s each on one H200.", "ωB97M-V single point of a molecule in our DFT code, with a search for lower electronic states, 2 runs (5 to 17 atoms): 17 to 30 s each on one H100."]}